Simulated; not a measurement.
{"formula": "LaSnOS2", "space_group": "P4/nmm", "property": "phonon spectrum", "method": {"name": "harmonic phonons by finite displacements in r²SCAN", "program": "Our DFT code for the forces and phonopy 4.13 for the interpolation, with our own scripts for the force constants and sums", "known_error": "In our tests of r²SCAN, 11 of 136 crystals with a measured structure had an imaginary mode, and in 7 crystals whose lowest mode was at 20i to 73i cm⁻¹, VASP's lay within 9 cm⁻¹ of it."}, "notes": ["The force constants are from frozen waves at 8 distinct wavevectors, on a superlattice that is at least 11 Å across.", "The electrons are smeared by 0.15 eV, which weakens any anomaly that comes from the Fermi surface.", "The zone's boundary is listed only where a wave doubles the cell.", "In a metal an imaginary mode can depend on the functional: in our test on a compound without moments, one of about 70i cm⁻¹ in r²SCAN was a real 75 in PBEsol.", "The k-points can move a metal's low modes far: in our tests a denser mesh raised one by half in one metal, and made a large imaginary one real in another.", "The dispersion's lines are in the reciprocal axes of the conventional cell, and run from Γ up to the wave that doubles the primitive cell. A point with * is interpolated, which is least sure for the lowest branches, and can make a real mode imaginary. A mode with * that lies below the lowest calculated one may be the interpolation's own error.", "A negative frequency is an imaginary one.", "The values leave out spin–orbit coupling."], "caution": "Some of these results are doubtful; see the notes after them.", "values": {"has_imaginary_modes": true, "most_imaginary_frequency_cm-1": -64, "most_imaginary_at": "X", "highest_frequency_cm-1": 552, "optical_frequencies_at_gamma_cm-1": [5, 5, 19, 19, 55, 55, 80, 84, 94, 94, 110, 110, 158, 163, 163, 167, 167, 181, 203, 300, 308, 311, 311, 359, 462, 462, 501], "frequencies_at_zone_boundary_cm-1": {"X": [-64, -64, 58, 58, 83, 83, 107, 107, 108, 108, 132, 132, 144, 144, 149, 149, 176, 176, 196, 196, 199, 199, 309, 309, 352, 352, 394, 394, 482, 482], "R": [-61, -61, 58, 58, 92, 92, 96, 96, 108, 108, 132, 132, 144, 144, 150, 150, 176, 176, 196, 196, 199, 199, 309, 309, 352, 352, 394, 394, 482, 482], "Z": [4, 4, 15, 15, 30, 30, 35, 43, 43, 59, 95, 98, 98, 108, 108, 157, 163, 163, 167, 167, 179, 204, 298, 308, 311, 311, 360, 462, 462, 496], "M": [55, 55, 60, 60, 77, 77, 127, 127, 128, 128, 143, 143, 152, 152, 168, 168, 187, 187, 197, 197, 219, 219, 276, 276, 301, 301, 318, 318, 552, 552], "A": [55, 55, 60, 60, 77, 77, 127, 127, 129, 129, 142, 142, 153, 153, 170, 170, 185, 185, 197, 197, 219, 219, 276, 276, 301, 301, 318, 318, 552, 552]}, "dispersion_cm-1": {"(ζ, 0, 0)": {"ζ = 0": [0, 0, 0, 5, 5, 19, 19, 55, 55, 80, 84, 94, 94, 110, 110, 158, 163, 163, 167, 167, 181, 203, 300, 308, 311, 311, 359, 462, 462, 501], "ζ = 1/4*": [-7, 39, 42, 45, 72, 74, 80, 85, 95, 105, 108, 115, 130, 142, 148, 152, 158, 162, 162, 188, 190, 193, 304, 311, 321, 347, 410, 423, 439, 500], "ζ = 11/24*": [-64, -58, 57, 58, 81, 85, 100, 105, 109, 112, 131, 131, 145, 145, 148, 149, 174, 176, 194, 194, 199, 200, 308, 309, 343, 362, 386, 401, 474, 488], "ζ = 1/2": [-64, -64, 58, 58, 83, 83, 107, 107, 108, 108, 132, 132, 144, 144, 149, 149, 176, 176, 196, 196, 199, 199, 309, 309, 352, 352, 394, 394, 482, 482]}, "(ζ, ζ, 0)": {"ζ = 0": [0, 0, 0, 5, 5, 19, 19, 55, 55, 80, 84, 94, 94, 110, 110, 158, 163, 163, 167, 167, 181, 203, 300, 308, 311, 311, 359, 462, 462, 501], "ζ = 1/4": [37, 44, 62, 65, 77, 86, 94, 103, 108, 119, 126, 134, 138, 144, 158, 164, 171, 182, 184, 190, 191, 195, 292, 304, 308, 315, 389, 391, 497, 522], "ζ = 1/2": [55, 55, 60, 60, 77, 77, 127, 127, 128, 128, 143, 143, 152, 152, 168, 168, 187, 187, 197, 197, 219, 219, 276, 276, 301, 301, 318, 318, 552, 552]}, "(0, 0, ζ)": {"ζ = 0": [0, 0, 0, 5, 5, 19, 19, 55, 55, 80, 84, 94, 94, 110, 110, 158, 163, 163, 167, 167, 181, 203, 300, 308, 311, 311, 359, 462, 462, 501], "ζ = 1/4*": [5, 5, 12, 12, 22, 22, 22, 50, 50, 69, 91, 96, 96, 109, 109, 157, 163, 163, 167, 167, 180, 204, 299, 308, 311, 311, 359, 462, 462, 499], "ζ = 1/2": [4, 4, 15, 15, 30, 30, 35, 43, 43, 59, 95, 98, 98, 108, 108, 157, 163, 163, 167, 167, 179, 204, 298, 308, 311, 311, 360, 462, 462, 496]}}, "density_of_states": {"bin_width_cm-1": 40, "percent_of_modes": [3, 13, 17, 16, 20, 3, 0, 10, 4, 3, 2, 2, 3, 2], "percent_imaginary": 1.4}, "mean_frequency_cm-1": null, "zero_point_energy_meV_per_atom": null, "vibrational_entropy_J_per_K_mol_atoms": null, "isochoric_heat_capacity_J_per_K_mol_atoms": null}, "structure": {"origin_choice": 2, "cell": {"a": 3.962, "c": 13.731}, "sites": [["La", "2c", 0.25, 0.25, 0.0935], ["Sn", "2c", 0.25, 0.25, 0.6215], ["O", "2a", 0.75, 0.25, 0], ["S", "2c", 0.25, 0.25, 0.3999], ["S", "2c", 0.25, 0.25, 0.7977]], "relaxed_in": "r²SCAN", "starting_structure": "a calculated one from the Alexandria database"}, "ground_state": {"method": "r²SCAN", "program": "our DFT code", "energy_above_hull_meV_per_atom": 81, "magnetic_order": "none"}, "notes_on_the_results": {"notes": ["The imaginary modes weren't calculated again with more k-points, although too few can make one where the bands are steep.", "There are imaginary modes at 2 of the 8 wavevectors that were calculated. The lowest calculated mode is 64i cm⁻¹ at X. It has 78% of its kinetic energy on S and 20% on Sn. S moves furthest. So the crystal, as calculated, would distort at 0 K, unless zero-point motion prevents it. Heat can make such a structure stable, which harmonic phonons can't show.", "The sums over the modes don't count as values, since they need every mode to be real. With every imaginary mode, which is 1.4% of all, taken as a real one of the same size, the sums over the zone give a mean frequency of 191 cm⁻¹, a zero-point energy of 35.5 meV per atom, and at 298 K an entropy of 34.1 and a heat capacity of 22.7 J/(K·mol of atoms). The lowest gap in the spectrum runs from 219 to 276 cm⁻¹."]}, "run_times": {"this_property": ["Our DFT code, r²SCAN single point (10 atoms, 288 k-points): 19 s on 4 vCPUs (AMD EPYC).", "Our DFT code, r²SCAN single point, 41 runs: from 16 s (10 atoms, 288 k-points) to 73 s (40 atoms, 72 k-points) on 16 vCPUs, summing to 25 min.", "phonopy, phonon spectrum and thermal properties from given force constants (10 atoms): 1 s on 4 vCPUs (Intel Xeon).", "phonopy, phonon density of states from given force constants (10 atoms): 1 s on 4 vCPUs (Intel Xeon).", "phonopy, phonon dispersion from given force constants (10 atoms): 1 s on 4 vCPUs (Intel Xeon).", "Together these used 6.6 vCPU-hours."]}}